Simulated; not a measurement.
{"formula": "C17H12ClNO", "space_group": "P-1", "property": "effective masses", "method": {"name": "r²SCAN+rVV10 without spin–orbit coupling or phonons, as the bare bands' conductivity masses, averaged over each edge's carriers at 300 K", "program": "The DFT code and BoltzTraP2 26.3.1"}, "notes": ["A carrier's mass is the harmonic mean over directions.", "The distance to the next band is the least at one k-point, among the states within 0.1 eV of the edge.", "A density-of-states mass gives the effective density of states at 300 K, and can lie under the conductivity mass where a band isn't parabolic.", "Coordinates of k are in the reciprocal axes of the conventional cell.", "The remaining notes are on the crystal's structure and ground state.", "In a crystal of molecules, the gap in r²SCAN+rVV10 was typically 35 to 45% narrower than by G₀W₀ in our tests."], "structure": {"cell": {"a": 7.114, "b": 8.694, "c": 10.382, "alpha": 93.39, "beta": 95.69, "gamma": 88.73}, "sites": [["C", "2i", 0.0132, 0.2532, 0.0617], ["C", "2i", 0.0336, 0.7374, 0.0731], ["C", "2i", 0.0688, 0.3277, 0.3431], ["C", "2i", 0.0811, 0.3443, 0.857], ["C", "2i", 0.108, 0.3267, 0.4767], ["C", "2i", 0.1697, 0.3269, 0.1221], ["C", "2i", 0.2056, 0.8122, 0.1356], ["C", "2i", 0.2147, 0.8747, 0.2635], ["C", "2i", 0.2163, 0.3287, 0.2632], ["C", "2i", 0.2462, 0.418, 0.9174], ["C", "2i", 0.294, 0.3278, 0.5328], ["C", "2i", 0.3641, 0.822, 0.0673], ["C", "2i", 0.3769, 0.9451, 0.3217], ["C", "2i", 0.4029, 0.3309, 0.3199], ["C", "2i", 0.4405, 0.3294, 0.4536], ["C", "2i", 0.4673, 0.0485, 0.7486], ["C", "2i", 0.4721, 0.109, 0.8754], ["H", "2i", -0.0084, 0.3291, 0.5368], ["H", "2i", 0.0468, 0.3596, 0.7547], ["H", "2i", 0.0765, 0.6667, 0.6995], ["H", "2i", 0.0714, 0.8132, 0.8817], ["H", "2i", 0.0917, 0.8724, 0.3171], ["H", "2i", 0.3253, 0.3313, 0.6373], ["H", "2i", 0.3492, 0.1024, 0.9283], ["H", "2i", 0.3617, 0.7711, 0.9692], ["H", "2i", 0.3806, 0.9963, 0.4194], ["H", "2i", 0.4058, 0.4544, 0.0914], ["H", "2i", 0.4143, 0.6694, 0.5034], ["H", "2i", 0.4809, 0.6671, 0.7398], ["O", "2i", 0.3556, 0.4939, 0.8595], ["N", "2i", 0.2825, 0.4033, 0.0497], ["Cl", "2i", 0.2603, 0.9637, 0.6773]], "relaxed_in": "r²SCAN+rVV10", "starting_structure": "a measured one from the Crystallography Open Database"}, "values": {"electron_mass_mₑ": 11, "electron_masses_by_direction_mₑ": {"at 14° from b": 6.1, "at 17° from the normal to the bc plane": 12, "at 11° from c": 28}, "electron_density_of_states_mass_mₑ": 8.7, "effective_density_of_conduction_states_at_300_K_per_cm3": 6.4e+20, "conduction_bottom_at": "near k = (−0.29, 0.12, 0.15)", "distance_to_the_next_conduction_band_eV": 0.13, "hole_mass_mₑ": 12, "hole_masses_by_direction_mₑ": {"at 10° from [110]": 7.0, "at 19° from c": 14, "at 29° from [1−10]": 23}, "hole_density_of_states_mass_mₑ": 8.1, "effective_density_of_valence_states_at_300_K_per_cm3": 5.8e+20, "valence_top_at": "zone-boundary point k = (0.5, 0.5, 0)", "distance_to_the_next_valence_band_eV": 0.01}, "ground_state": {"method": "r²SCAN+rVV10", "program": "dft", "energy_above_hull_meV_per_atom": 215, "magnetic_order": "none"}, "notes_on_the_results": {"notes": ["The remaining notes are on the crystal's structure and ground state.", "Its volume ends 7% smaller than in the measured structure from which it began. The calculation leaves out thermal and zero-point expansion."], "on_the_method": {"known_error": "We have no test on crystals of molecules or on bands as narrow as its electrons' and holes', whose masses depend strongly on the functional, and whose real carriers often hop as small polarons."}}, "run_times": {"this_property": ["r²SCAN+rVV10 single point with band energies, 5 runs (64 atoms, 18 k-points): from 16 s (bands at 1 k-point) to 70 s (bands at 282 k-points) on 16 vCPUs (Intel Xeon), summing to 4.0 min.", "BoltzTraP2, band interpolation and Boltzmann transport (64 atoms, 4 bands, 288 irreducible k-points): 3 s on 4 vCPUs (AMD EPYC).", "Together these used 64 vCPU-minutes."]}}